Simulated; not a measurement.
{"formula": "Lu2O2Se", "space_group": "P6_3/mmc", "property": "orbital make-up of the electronic states", "method": {"name": "r²SCAN, with Löwdin's projections of the states", "program": "our DFT code", "known_error": "In our tests on 61 crystals, our DFT code and VASP agreed within 0.05 eV on a centre and 1 point on a share nine times in ten, but another choice of orbitals often changes a share by 10 to 60% of itself, and typically moves a centre by 0.1 eV, or by 0.3 for an early metal's d and 0.7 for a metal's p."}, "notes": ["Our DFT code projects the states on free atoms' orbitals, made orthogonal by Löwdin's method, and our own script averages over energy, so counts and shares are approximate.", "A shell's centre is the mean energy of the middle 80% of its filled states, over all its element's atoms, and its marks are the means around their 10% and 90% points. Its count includes its share of the bonds, so a formally empty shell has one too.", "What a shell has below the lowest energy that is counted, as in the 2s bands of N, O and F, is left out, so its count can be short.", "Energies are from the valence-band top, and states are counted down to −12 eV. A shell may have gaps between its marks, so its centre is a mean and needn't be a level. Weight in a distant band can pull a mark far out, and the centre too.", "The shares of the highest filled and the lowest empty state are means over any states that are degenerate with them. Those within 0.3 eV can differ, since a flatter band nearby can outweigh that state.", "The rest of the states lies in shells that aren't named, such as most elements' outer s, or in no orbital, as between the atoms. At the lowest empty state it is so large that the named shells are a poor description. Most metals' empty p shells aren't projected on, so their neighbours' counts and shares take in part of that weight.", "The d shell of Lu is wide enough to take in part of the neighbours' states, so its weight in the filled states can be too high.", "r²SCAN puts Lu's filled 4f levels too high, so their centre is too shallow.", "These states are calculated without spin–orbit coupling, which would split Lu 4f and Se 4p.", "The remaining notes are on the crystal's structure and ground state.", "The gap in r²SCAN is typically 20 to 30% too narrow, by our tests."], "values": {"filled_shells": {"Lu 5d": {"electrons_per_atom": 1.3, "centre_eV": -3.79, "lower_mark_eV": -5.3, "upper_mark_eV": -1.6}, "Lu 4f": {"electrons_per_atom": 14.0, "centre_eV": -3.75, "lower_mark_eV": -4.1, "upper_mark_eV": -3.4}, "O 2p": {"electrons_per_atom": 4.9, "centre_eV": -3.95, "lower_mark_eV": -5.2, "upper_mark_eV": -2.1}, "Se 4p": {"electrons_per_atom": 4.7, "centre_eV": -2.19, "lower_mark_eV": -4.2, "upper_mark_eV": -0.8}}, "shares_within_0.3_eV_of_the_valence_band_top_percent": {"Se 4p": 82, "Lu 5d": 8, "O 2p": 7, "Lu 4f": 2, "the rest": 1}, "shares_within_0.3_eV_of_the_conduction_band_bottom_percent": {"Lu 5d": 71, "O 2p": 8, "Se 4p": 1, "the rest": 21}, "shares_of_the_highest_filled_state_percent": {"Se 4p": 85, "O 2p": 7, "Lu 5d": 4, "Lu 4f": 2, "the rest": 1}, "shares_of_the_lowest_empty_state_percent": {"Lu 5d": 33, "O 2p": 4, "Lu 4f": 1, "the rest": 63}}, "structure": {"cell": {"a": 3.739, "c": 13.391}, "sites": [["Lu", "4f", "1/3", "2/3", 0.1041], ["O", "4f", "1/3", "2/3", 0.5632], ["Se", "2b", 0, 0, 0.25]], "relaxed_in": "r²SCAN", "starting_structure": "a calculated one from the Alexandria database"}, "ground_state": {"method": "r²SCAN", "program": "our DFT code", "energy_above_hull_meV_per_atom": 0, "magnetic_order": "none"}, "run_times": {"this_property": ["Our DFT code, r²SCAN single point with density of states (10 atoms, 192 k-points, 1,445-point k-mesh for the density of states): 22 s on 16 vCPUs (Intel Xeon)."]}}